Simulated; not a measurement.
{"formula": "CaLaGa4", "space_group": "Immm", "property": "orbital make-up of the electronic states", "method": {"name": "r²SCAN, with Löwdin's projections of the states", "program": "our DFT code", "known_error": "In our tests on 61 crystals, our DFT code and VASP agreed within 0.05 eV on a centre and 1 point on a share nine times in ten, but another choice of orbitals often changes a share by 10 to 60% of itself, and typically moves a centre by 0.1 eV, or by 0.3 for an early metal's d and 0.7 for a metal's p."}, "notes": ["Our DFT code projects the states on free atoms' orbitals, made orthogonal by Löwdin's method, and our own script averages over energy, so counts and shares are approximate.", "A shell's centre is the mean energy of the middle 80% of its filled states, over all its element's atoms, and its marks are the means around their 10% and 90% points. Its count includes its share of the bonds, so a formally empty shell has one too.", "Energies are from the Fermi level, and states are counted down to −12 eV, or −17 for La 5d, Ga 4s and Ga 4p. A shell may have gaps between its marks, so its centre is a mean and needn't be a level. Weight in a distant band can pull a mark far out, and the centre too.", "Densities of states are of both spins, and are converged to about 5%, except beside narrow peaks and in dips. Those at the Fermi level are averaged over about 0.1 eV, so beside a steep edge they take in its tail.", "The rest of the states lies in shells that aren't named, such as most elements' outer s, or in no orbital, as between the atoms. Most metals' empty p shells aren't projected on, so their neighbours' counts and shares take in part of that weight.", "The empty d shell of Ca is projected on for the shares, and not for the counts.", "The d shells of Ca and La are wide enough to take in part of the neighbours' states, so their weight in the filled states and at the Fermi level can be too high.", "The f shell of La is empty in the free atom, so its count is mixed in from other states, and its weight in the filled states and at the Fermi level depends much on the projection."], "structure": {"cell": {"a": 4.284, "b": 7.334, "c": 8.991}, "sites": [["Ca", "2a", 0, 0, 0], ["La", "2c", 0.5, 0.5, 0], ["Ga", "8l", 0, 0.3314, 0.2417]], "relaxed_in": "r²SCAN", "starting_structure": "a calculated one from the Alexandria database"}, "values": {"filled_shells": {"La 5d": {"electrons_per_atom": 2.0, "centre_eV": -2.06, "lower_mark_eV": -6.9, "upper_mark_eV": -0.3}, "La 4f": {"electrons_per_atom": 0.1, "centre_eV": -1.44, "lower_mark_eV": -4.6, "upper_mark_eV": -0.2}, "Ga 4s": {"electrons_per_atom": 1.0, "centre_eV": -6.74, "lower_mark_eV": -8.8, "upper_mark_eV": -3.2}, "Ga 4p": {"electrons_per_atom": 2.4, "centre_eV": -2.35, "lower_mark_eV": -6.7, "upper_mark_eV": -0.5}}, "states_at_the_fermi_level_per_eV_per_atom": 0.4, "mean_states_per_eV_per_atom_in_ranges_from_the_fermi_level": {"−1.5 to 0 eV": 0.61, "−0.3 to 0 eV": 0.37, "0 to 0.3 eV": 0.37, "0 to 1.5 eV": 0.34}, "shares_at_the_fermi_level_percent": {"Ga 4p": 48, "La 5d": 27, "Ca 3d": 17, "La 4f": 3, "Ga 4s": 2, "the rest": 2}, "states_at_the_fermi_level_per_eV_per_atom_of_its_element": {"Ca 3d": 0.41, "La 5d": 0.64, "La 4f": 0.062, "Ga 4s": 0.013, "Ga 4p": 0.29}}, "ground_state": {"method": "r²SCAN", "program": "our DFT code", "energy_above_hull_meV_per_atom": 17, "magnetic_order": "none"}, "notes_on_the_results": {"notes": ["Within 1.5 eV of the Fermi level the density of states, per eV and atom and averaged over about 0.1 eV, is highest (0.80) at −0.75 eV. It stays above half of that from −2.48 to −0.28 eV, which reaches beyond those 1.5 eV. Within 1.5 eV of the Fermi level it is lowest (0.28) at +1.35 eV."]}, "run_times": {"this_property": ["Our DFT code, r²SCAN single point with density of states, 2 runs (6 atoms, 10×10×10 k-mesh, 18×18×18 k-mesh for the density of states): 35 to 42 s each on 16 vCPUs (AMD EPYC).", "Of these, the runs added for the analysis of the shells (methods run: r²SCAN) used 9.3 vCPU-minutes.", "Of these, the runs added for the analysis of the Fermi level (methods run: r²SCAN) used 11 vCPU-minutes.", "A calculation may also rest on runs that weren't added for it."]}}